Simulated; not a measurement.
{"formula": "Na2Ni(PO4)F", "space_group": "P2_1/c", "property": "effective masses", "method": {"name": "r²SCAN+U without spin–orbit coupling or phonons, as the bare bands' conductivity masses, averaged over each edge's carriers at 300 K", "program": "The DFT code and BoltzTraP2 26.3.1"}, "notes": ["A carrier's mass is the harmonic mean over directions.", "The distance to the next band is the least at one k-point, among the states within 0.1 eV of the edge.", "A density-of-states mass is that of one band with both spins which would hold as many carriers.", "The moments are held in their order, which a real crystal may have lost at 300 K. Another order, even of nearly the same energy, can halve or double a heavy mass.", "Values are capped at 50 mₑ. A heavier mass is only rough, and the interpolation's noise can make it far too light.", "These masses can depend strongly on the U, and with the same U two codes differed by a quarter in one of our tests. Real carriers in such a crystal may hop as small polarons, which are left out.", "Coordinates of k are in the reciprocal axes of the conventional cell.", "The remaining notes are on the crystal's structure and ground state.", "In our tests on oxides of divalent Mn or Ni, the gap in r²SCAN with a U was mostly too narrow, by up to 1.8 eV.", "r²SCAN+U can choose the wrong magnetic order, or give one to a crystal that really has none."], "caution": "Some of these results are doubtful; see the notes after them.", "values": {"electron_mass_mₑ": 49, "electron_masses_by_direction_mₑ": {"along b": 19, "at 10° from the normal to the bc plane": "over 50", "at 10° from c": "over 50"}, "electron_density_of_states_mass_mₑ": 16, "effective_density_of_conduction_states_at_300_K_per_cm3": 1.6e+21, "conduction_bottom_at": "zone-boundary point k = (0.5, 0, 0)", "distance_to_the_next_conduction_band_of_its_spin_eV": 0.0, "distance_to_the_conduction_bottom_of_the_other_spin_eV": 0.73, "hole_mass_mₑ": 5.9, "hole_masses_by_direction_mₑ": {"at 10° from the normal to the bc plane": 3.7, "at 10° from c": 8.2, "along b": 9.0}, "hole_density_of_states_mass_mₑ": 3.3, "effective_density_of_valence_states_at_300_K_per_cm3": 1.5e+20, "valence_top_at": "Γ", "distance_to_the_next_valence_band_of_its_spin_eV": 0.0, "distance_to_the_valence_top_of_the_other_spin_eV": 0.24}, "structure": {"cell": {"a": 13.445, "b": 5.18, "c": 13.702, "beta": 120.53}, "sites": [["Na", "4e", 0.0818, 0.2282, 0.4129], ["Na", "4e", 0.1709, 0.737, 0.0806], ["Na", "4e", 0.3294, 0.2378, 0.6606], ["Na", "4e", 0.418, 0.74, 0.5811], ["Ni", "4e", 0.1769, 0.7141, 0.352], ["Ni", "4e", 0.3228, 0.2218, 0.9252], ["P", "4e", 0.0881, 0.1996, 0.177], ["P", "4e", 0.4116, 0.7066, 0.8383], ["O", "4e", 0.0418, 0.7368, 0.879], ["O", "4e", 0.1071, 0.5952, 0.7006], ["O", "4e", 0.132, 0.2141, 0.5993], ["O", "4e", 0.1533, 0.1588, 0.7929], ["O", "4e", 0.3454, 0.6491, 0.3875], ["O", "4e", 0.3678, 0.7122, 0.2162], ["O", "4e", 0.3935, 0.0881, 0.3449], ["O", "4e", 0.4587, 0.2288, 0.0886], ["F", "4e", 0.2477, 0.0046, 1], ["F", "4e", 0.2526, 0.5055, 0.9717]], "relaxed_in": "r²SCAN+U (U = 2.4 eV on Ni)", "starting_structure": "a measured one from the Crystallography Open Database"}, "ground_state": {"method": "r²SCAN+U", "program": "dft", "energy_above_hull_meV_per_atom": 0, "magnetic_order": "ferromagnetic", "kind_of_order_is_decided_in_this_method": false}, "notes_on_the_results": {"notes": ["Electrons, whose edge lies at the zone-boundary point k = (0.5, 0, 0): 18.8 mₑ along b, 200 at 10° from the normal to the bc plane and 300 at 10° from c, with a harmonic mean of 48.7. Their density-of-states mass, that of one band with both spins which would hold as many carriers as all their valleys do, is 15.8 mₑ. At the edge's own wavevector, the next band of its spin lies 0.01 eV higher. Among the states within 0.1 eV of the edge, that vertical distance falls to zero. The other spin's edge lies about 0.73 eV higher.", "The remaining notes are on the crystal's structure and ground state.", "The magnetic order is undecided, since the lowest states are too close to rank with confidence.", "The gap depends on the order: in r²SCAN+U and on the same k-points, another state, with opposed spins and no net moment, has a gap that is 0.09 eV wider."], "on_the_method": {"known_error": "We have no test on magnets or on bands as narrow as its electrons' and holes', whose masses depend strongly on the functional and the U, and whose real carriers often hop as small polarons."}}, "run_times": {"this_property": ["r²SCAN+U single point with band energies, 8 runs (72 atoms, 63 k-points, spin-polarised): from 58 s (bands at 25 k-points) to 13 min (bands at 160 k-points) on 16 vCPUs, summing to 45 min.", "BoltzTraP2, band interpolation and Boltzmann transport (72 atoms, 42 bands, 260 irreducible k-points): 17 s on 4 vCPUs (Intel Xeon).", "Together these used 12 vCPU-hours."]}}